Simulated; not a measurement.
{"material": "amorphous SiO₂/largely crystalline HfO₂ with an oxide layer of Be", "family": "dipole layers between amorphous silica and largely crystalline hafnia", "design": {"dopant": "Be", "codopant": null, "share": 50}, "added_cations_1e14_per_cm2": {"Be": 7.26}, "method": "Learned potentials made this structure. NEP89 quenched the two films, and PET-MAD relaxed them, and then, with every mass set to 25 u, melted the middle of the stack at 5000 K, held it at 3200 K for 4.5 ps, cooled it to 1400 K in 9 ps and then to 100 K, and relaxed it. r²SCAN at 500 eV (PAW, Γ point, dipole correction) then relaxed it for up to 12 steps, towards 0.12 eV/Å. Atoms tagged 0 stayed where the potentials put them, and those tagged 2 moved as one body. The undoped stacks' and crystalline oxides' values were calculated beforehand in the DFT code, with the same PAW files. A threshold shift is the vacuum step of a blank, which is the same stack with a layer of HfO₂, less this stack's.", "check_against_measurements": "This method missed its check: for six elements, differences between mean shifts were 0.32 V off, where 0.25 was allowed and predicting no change gives 0.44. That supports a large change's direction, and not its size. The other quantities are unchecked. No measured shift was compared for Be.", "limits": "There is no silicon channel, gate metal or fixed charge, and the layer was put at the interface by hand. The potentials have no explicit long-range electrostatics. PET-MAD's energies favour large dipoles more than r²SCAN's do, so it probably exaggerates differences between layers. The slab's free faces can set its gap. The melt's height is fixed by an assumed volume for each oxide, which the added thickness mostly repeats.", "note": "This is one small glass. Its step scatters from glass to glass by 0.6 to 1.2 V, depending on the layer, so only the mean of many is a prediction. A state's shares are as the DFT code divides it among the atoms, and another division would give other shares.", "zero_of_the_shifts": "The blank only adds HfO₂ to HfO₂, which should shift nothing, yet its vacuum step lies 0.26 ± 0.05 V from that of the stack with no layer, for an unknown cause. So the zero of these shifts is unsure by about that much, and those from the blank were mostly more negative than the measured ones.", "threshold_shift_of_all_cells_V": {"mean": 0.151, "standard_error": 0.078, "cells": 127, "mean_from_the_stack_with_no_layer": 0.411}, "r2SCAN": {"vacuum_step_hafnia_less_silica_eV": -1.548, "slab_gap_eV": 4.349, "highest_filled_state_shares": {"Si": 0.0, "O": 0.95, "Hf": 0.04, "Be": 0.0}, "lowest_empty_state_shares": {"Si": 0.0, "O": 0.4, "Hf": 0.59, "Be": 0.01}, "threshold_shift_V": 0.129, "largest_force_left_eV_per_angstrom": 0.069, "dopants": {"Be": {"effective_coordination_number": 3.31, "oxygen_bond_angstrom": 1.59, "share_of_its_oxygens_on_Si": 0.43, "share_of_its_oxygens_on_Hf": 0.81}}, "Si_O_Si_bridges": 41, "oxygens_on_one_Si": 14, "O_O_bonds": 0}, "structure_from_the_learned_potentials": {"cell_angstrom": [10.5, 10.5, 27.0], "elements": "Si O O Si Si Si Si O O Si Si O Si O O O O O O Si O O Si O O O O Si O Si O Si O O O O O O Si O O O Si O Si O Si Si O Si O Si Si O O Si O O O O O O O Si O Si O O O O O O O O O Hf Hf Hf O O O Hf O Hf O Hf O Hf Hf Hf O O O Hf O O Hf Hf O O Hf Hf O O O Hf O O Hf O O Hf O O O O O Hf Hf O O Hf O O Hf O O Hf Hf O O O O O O O O O O O Hf O O O O Be Be Be Be Be O O Be O Be Be O O O O", "tags": "0001100000110101011101100110010111110111010011111000110111100100101010101212122222122221221121121121212111221112112121221122122221112112112111221111111111111111", "positions_angstrom": [[0.76, 0.581, 5.826], [4.452, 4.374, 7.992], [8.65, 3.185, 6.715], [4.222, 3.505, 11.913], [9.481, 3.939, 10.466], [4.683, 7.5, 6.525], [5.706, 1.906, 5.918], [0.191, 9.733, 6.532], [2.17, 0.05, 5.173], [8.631, 1.666, 6.126], [6.12, 7.161, 10.445], [4.505, 7.345, 10.271], [9.533, 9.768, 7.675], [9.004, 4.291, 15.845], [4.379, 6.017, 5.912], [0.655, 4.144, 13.867], [1.183, 1.844, 6.751], [1.588, 0.522, 10.497], [6.227, 6.071, 11.623], [8.926, 1.394, 11.77], [5.341, 3.475, 5.654], [5.767, 10.336, 9.459], [6.944, 4.744, 12.225], [3.704, 10.429, 7.428], [3.813, 7.754, 7.881], [3.569, 9.88, 11.507], [0.222, 4.597, 11.252], [9.352, 4.511, 7.318], [2.787, 3.875, 6.015], [0.467, 5.319, 12.676], [4.206, 8.718, 5.535], [6.081, 5.277, 17.221], [10.289, 9.778, 9.109], [7.378, 5.188, 13.742], [8.219, 2.212, 12.951], [7.959, 0.406, 10.895], [7.197, 1.58, 5.375], [6.981, 6.752, 9.122], [3.198, 4.417, 9.056], [6.794, 8.517, 10.986], [8.646, 0.603, 7.368], [3.822, 4.121, 10.5], [1.56, 3.396, 6.962], [2.054, 3.38, 8.508], [3.198, 7.385, 9.3], [3.572, 4.442, 13.125], [10.42, 9.542, 12.959], [3.124, 0.809, 10.955], [2.055, 8.461, 9.629], [7.62, 7.162, 7.674], [9.89, 1.242, 5.132], [4.726, 0.668, 8.458], [6.554, 10.116, 10.91], [3.462, 2.049, 12.056], [8.622, 8.436, 7.671], [0.967, 9.534, 10.192], [8.113, 4.446, 11.163], [3.843, 1.392, 9.608], [5.812, 3.547, 12.174], [9.582, 4.357, 8.915], [0.354, 4.46, 6.683], [9.718, 6.221, 13.114], [4.675, 0.869, 5.198], [4.265, 4.461, 6.367], [10.105, 0.572, 12.544], [3.661, 10.243, 5.803], [2.554, 5.9, 9.178], [8.454, 5.859, 7.09], [1.767, 6.195, 12.56], [5.608, 1.663, 7.535], [9.568, 2.341, 10.622], [6.298, 7.531, 6.787], [2.015, 1.437, 14.456], [6.481, 1.632, 21.865], [2.144, 8.603, 18.016], [5.042, 1.63, 20.34], [5.816, 2.011, 16.514], [10.298, 5.126, 20.335], [6.155, 10.379, 20.053], [8.925, 5.124, 21.804], [3.629, 6.886, 19.86], [10.293, 1.63, 20.336], [7.524, 8.577, 17.362], [5.04, 8.632, 20.345], [3.627, 10.384, 19.857], [7.628, 10.379, 21.437], [8.887, 3.37, 19.852], [3.444, 7.058, 17.695], [7.631, 6.878, 21.438], [7.631, 3.375, 21.435], [1.291, 3.394, 16.196], [9.996, 10.214, 16.401], [3.669, 8.636, 21.817], [0.898, 8.608, 16.403], [2.394, 5.365, 17.785], [8.881, 6.88, 19.853], [3.545, 10.38, 17.746], [8.568, 10.225, 17.772], [1.229, 8.631, 21.864], [7.427, 5.214, 18.162], [2.378, 6.88, 21.442], [8.801, 3.454, 17.733], [6.164, 3.378, 20.044], [9.997, 8.507, 18.203], [3.721, 9.571, 14.106], [3.032, 3.508, 17.805], [0.914, 3.378, 20.044], [6.486, 5.126, 21.865], [0.77, 1.37, 16.412], [5.935, 10.467, 12.391], [3.869, 7.414, 13.168], [2.38, 3.378, 21.439], [5.365, 6.696, 16.751], [6.997, 1.178, 14.986], [0.907, 6.88, 20.051], [3.947, 3.131, 15.987], [0.905, 10.381, 20.051], [8.897, 6.766, 17.671], [2.376, 10.381, 21.441], [8.921, 8.63, 21.808], [7.592, 6.38, 15.995], [8.545, 7.189, 14.288], [3.671, 1.631, 21.814], [3.636, 3.377, 19.856], [2.475, 3.283, 14.542], [6.156, 6.881, 20.054], [1.234, 5.128, 21.865], [10.292, 8.631, 20.337], [5.047, 5.128, 20.341], [1.06, 9.395, 14.132], [4.865, 4.754, 18.18], [6.437, 4.053, 16.144], [8.877, 10.381, 19.851], [4.69, 8.746, 18.236], [4.878, 0.253, 16.109], [6.481, 8.629, 21.868], [4.787, 1.66, 18.223], [9.983, 5.106, 18.219], [1.228, 1.634, 21.866], [10.041, 1.815, 18.107], [5.809, 10.122, 14.327], [9.729, 2.065, 15.189], [3.674, 5.129, 21.81], [8.921, 1.625, 21.81], [6.63, 8.418, 14.824], [10.193, 3.596, 15.082], [7.614, 4.797, 15.259], [2.325, 10.364, 14.536], [8.397, 1.766, 14.387], [3.396, 8.006, 14.512], [2.22, 1.598, 17.906], [2.673, 7.529, 15.769], [6.58, 7.718, 16.276], [2.141, 10.265, 16.173], [3.723, 8.893, 12.611], [3.194, 6.068, 12.854], [7.534, 1.651, 17.58], [9.04, 8.926, 13.539], [9.922, 7.275, 15.858], [0.41, 8.862, 11.562]]}, "structure_after_r2SCAN": {"cell_angstrom": [10.5, 10.5, 27.0], "elements": "Si O O Si Si Si Si O O Si Si O Si O O O O O O Si O O Si O O O O Si O Si O Si O O O O O O Si O O O Si O Si O Si Si O Si O Si Si O O Si O O O O O O O Si O Si O O O O O O O O O Hf Hf Hf O O O Hf O Hf O Hf O Hf Hf Hf O O O Hf O O Hf Hf O O Hf Hf O O O Hf O O Hf O O Hf O O O O O Hf Hf O O Hf O O Hf O O Hf Hf O O O O O O O O O O O Hf O O O O Be Be Be Be Be O O Be O Be Be O O O O", "tags": "0001100000110101011101100110010111110111010011111000110111100100101010101212122222122221221121121121212111221112112121221122122221112112112111221111111111111111", "positions_angstrom": [[0.76, 0.581, 5.826], [4.452, 4.374, 7.992], [8.65, 3.185, 6.715], [4.153, 3.484, 11.885], [9.432, 3.879, 10.43], [4.683, 7.5, 6.525], [5.706, 1.906, 5.918], [0.191, 9.733, 6.532], [2.17, 0.05, 5.173], [8.631, 1.666, 6.126], [6.058, 7.134, 10.42], [4.445, 7.318, 10.256], [9.533, 9.768, 7.675], [8.861, 4.363, 15.753], [4.379, 6.017, 5.912], [0.493, 4.153, 13.802], [1.183, 1.844, 6.751], [1.556, 0.515, 10.477], [6.144, 5.986, 11.534], [8.871, 1.342, 11.697], [5.341, 3.475, 5.654], [5.746, 10.286, 9.418], [6.874, 4.673, 12.141], [3.704, 10.429, 7.428], [3.813, 7.754, 7.881], [3.536, 9.837, 11.409], [0.161, 4.538, 11.225], [9.352, 4.511, 7.318], [2.787, 3.875, 6.015], [0.344, 5.325, 12.616], [4.206, 8.718, 5.535], [5.888, 5.273, 17.07], [10.259, 9.8, 9.108], [7.294, 5.15, 13.64], [8.139, 2.17, 12.849], [7.933, 0.313, 10.848], [7.197, 1.58, 5.375], [6.965, 6.773, 9.118], [3.184, 4.426, 9.034], [6.695, 8.477, 11.036], [8.646, 0.603, 7.368], [3.78, 4.12, 10.482], [1.56, 3.396, 6.962], [2.054, 3.38, 8.508], [3.156, 7.376, 9.27], [3.475, 4.427, 13.068], [10.301, 9.5, 12.87], [3.092, 0.788, 10.921], [2.011, 8.452, 9.578], [7.62, 7.162, 7.674], [9.89, 1.242, 5.132], [4.726, 0.668, 8.458], [6.503, 10.079, 10.878], [3.389, 2.03, 12.042], [8.622, 8.436, 7.671], [0.943, 9.526, 10.163], [8.037, 4.367, 11.085], [3.85, 1.397, 9.61], [5.738, 3.482, 12.15], [9.582, 4.357, 8.915], [0.354, 4.46, 6.683], [9.586, 6.248, 12.963], [4.675, 0.869, 5.198], [4.265, 4.461, 6.367], [10.058, 0.547, 12.482], [3.661, 10.243, 5.803], [2.51, 5.896, 9.137], [8.454, 5.859, 7.09], [1.661, 6.181, 12.542], [5.608, 1.663, 7.535], [9.516, 2.281, 10.546], [6.298, 7.531, 6.787], [1.821, 1.391, 14.336], [6.262, 1.624, 21.712], [1.947, 8.56, 17.878], [4.824, 1.623, 20.186], [5.627, 2.019, 16.378], [10.08, 5.118, 20.182], [5.936, 10.372, 19.899], [8.707, 5.117, 21.65], [3.41, 6.878, 19.707], [10.074, 1.623, 20.183], [7.328, 8.597, 17.191], [4.822, 8.624, 20.192], [3.408, 10.376, 19.704], [7.41, 10.372, 21.284], [8.669, 3.363, 19.699], [3.253, 7.034, 17.544], [7.412, 6.871, 21.284], [7.413, 3.368, 21.282], [1.123, 3.369, 16.065], [9.825, 10.202, 16.246], [3.451, 8.628, 21.664], [0.718, 8.578, 16.257], [2.198, 5.35, 17.638], [8.662, 6.873, 19.699], [3.369, 10.371, 17.598], [8.391, 10.214, 17.614], [1.01, 8.623, 21.711], [7.226, 5.209, 18.017], [2.16, 6.873, 21.288], [8.622, 3.414, 17.581], [5.945, 3.371, 19.891], [9.79, 8.499, 18.051], [3.564, 9.547, 13.992], [2.831, 3.495, 17.651], [0.696, 3.371, 19.891], [6.268, 5.119, 21.712], [0.6, 1.344, 16.29], [5.843, 10.525, 12.305], [3.783, 7.378, 13.077], [2.161, 3.371, 21.285], [5.184, 6.696, 16.604], [6.84, 1.179, 14.876], [0.689, 6.873, 19.898], [3.763, 3.099, 15.832], [0.687, 10.374, 19.898], [8.72, 6.731, 17.513], [2.157, 10.374, 21.288], [8.703, 8.623, 21.654], [7.406, 6.394, 15.85], [8.381, 7.176, 14.145], [3.452, 1.623, 21.66], [3.418, 3.369, 19.703], [2.3, 3.23, 14.394], [5.937, 6.874, 19.9], [1.016, 5.12, 21.711], [10.074, 8.624, 20.184], [4.828, 5.12, 20.187], [0.914, 9.331, 14.061], [4.668, 4.739, 18.015], [6.262, 4.057, 15.988], [8.659, 10.374, 19.697], [4.497, 8.74, 18.08], [4.701, 0.266, 15.97], [6.263, 8.622, 21.714], [4.587, 1.666, 18.072], [9.789, 5.092, 18.089], [1.01, 1.626, 21.713], [9.848, 1.785, 17.978], [5.651, 10.126, 14.22], [9.52, 2.116, 15.151], [3.456, 5.122, 21.656], [8.702, 1.618, 21.657], [6.458, 8.42, 14.674], [10.058, 3.634, 15.035], [7.467, 4.814, 15.161], [2.166, 10.324, 14.437], [8.237, 1.773, 14.301], [3.251, 7.985, 14.392], [2.025, 1.579, 17.777], [2.508, 7.506, 15.626], [6.41, 7.714, 16.122], [1.975, 10.241, 16.056], [3.63, 8.845, 12.513], [3.097, 6.036, 12.788], [7.335, 1.66, 17.458], [8.896, 8.912, 13.403], [9.747, 7.26, 15.705], [0.361, 8.824, 11.504]]}, "run_times": ["melt and quench of 2 cells with the learned potential PET-MAD, 64 runs (160 atoms): 2,552 to 5,423 s each on 4 vCPUs (AMD EPYC, Intel Xeon).", "r²SCAN relaxation, 127 runs (160 atoms): 100 to 763 s each on 16 vCPUs (AMD EPYC, Intel Xeon).", "HSE06 single point, 4 runs (160 atoms): 381 to 795 s each on 16 vCPUs (AMD EPYC, Intel Xeon)."]}